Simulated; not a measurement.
{"formula": "Rb4Mg3Br10", "space_group": "I4/mmm", "property": "band gap", "method": {"name": "HSE06, without phonons or spin–orbit coupling, but for the values that name the coupling", "program": "dft"}, "notes": ["Coordinates of k are in the reciprocal axes of the conventional cell."], "values": {"band_gap_eV": 4.28, "gap_type": "indirect", "valence_top_at": "zone-boundary point k = (0.5, 0.5, 0.5)", "conduction_bottom_at": "Γ", "least_direct_gap_eV": 4.7, "least_direct_gap_at": "Γ", "band_gap_with_spin_orbit_eV": 4.2}, "structure": {"cell": {"a": 5.285, "c": 37.904}, "sites": [["Rb", "4e", 0, 0, 0.2998], ["Rb", "4e", 0, 0, 0.4318], ["Mg", "2a", 0, 0, 0], ["Mg", "4e", 0, 0, 0.1416], ["Br", "4c", 0, 0.5, 0], ["Br", "4e", 0, 0, 0.0699], ["Br", "4e", 0, 0, 0.2106], ["Br", "8g", 0, 0.5, 0.138]], "relaxed_in": "r²SCAN+rVV10", "starting_structure": "a calculated one from the Alexandria database"}, "ground_state": {"method": "r²SCAN+rVV10", "program": "dft", "energy_above_hull_meV_per_atom": 14, "band_gap_eV": 3.86, "magnetic_order": "none"}, "notes_on_the_results": {"notes": ["The gap with spin–orbit coupling is HSE06's, less the 0.08 eV that the coupling takes from the gap in r²SCAN on this structure."], "on_the_method": {"known_error": "In our tests on ten ionic halides to which it gave 4 to 6 eV, HSE06 was 1.1 to 2.6 eV narrower than the measured band gap."}}, "run_times": {"this_property": ["HSE06 single point with band energies (17 atoms, 25 k-points, bands at 4 k-points): 35 s on 16 vCPUs (Intel Xeon).", "r²SCAN single point, 2 runs (17 atoms): 10 s (25 k-points) and 26 s (81 k-points) on 4 vCPUs (Intel Xeon).", "r²SCAN single point with band energies (17 atoms, 25 k-points, bands at 30 k-points): 10 s on 16 vCPUs (Intel Xeon).", "r²SCAN single point with band energies (17 atoms, 25 k-points, bands at 12 k-points): 30 s on 4 vCPUs (Intel Xeon).", "r²SCAN+SOC single point with band energies (17 atoms, 25 k-points, with a search for the band edges over many further k-points): 23 s on 16 vCPUs (Intel Xeon).", "Together these used 23 vCPU-minutes.", "Of these, the runs added for a study of the band edges with spin–orbit coupling (methods run: r²SCAN, r²SCAN+SOC) used 13 vCPU-minutes.", "A calculation may also rest on runs that weren't added for it."]}}